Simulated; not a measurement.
{"material": "amorphous SiO₂/largely crystalline HfO₂ with an oxide layer of 75% Li and 25% Na", "family": "dipole layers between amorphous silica and largely crystalline hafnia", "design": {"dopant": "Li", "codopant": "Na", "share": 25}, "added_cations_1e14_per_cm2": {"Li": 5.44, "Na": 1.81}, "method": "Learned potentials made this structure. NEP89 quenched the two films, and PET-MAD relaxed them, and then, with every mass set to 25 u, melted the middle of the stack at 5000 K, held it at 3200 K for 4.5 ps, cooled it to 1400 K in 9 ps and then to 100 K, and relaxed it. r²SCAN at 500 eV (PAW, Γ point, dipole correction) then relaxed it for up to 12 steps, towards 0.12 eV/Å. Atoms tagged 0 stayed where the potentials put them, and those tagged 2 moved as one body. The undoped stacks' and crystalline oxides' values were calculated beforehand in the DFT code, with the same PAW files. A threshold shift is the vacuum step of a blank, which is the same stack with a layer of HfO₂, less this stack's.", "check_against_measurements": "This method missed its check: for six elements, differences between mean shifts were 0.32 V off, where 0.25 was allowed and predicting no change gives 0.44. That supports a large change's direction, and not its size. The other quantities are unchecked. No measured shift was compared for Li. No measured shift was compared for Na.", "limits": "There is no silicon channel, gate metal or fixed charge, and the layer was put at the interface by hand. The potentials have no explicit long-range electrostatics. PET-MAD's energies favour large dipoles more than r²SCAN's do, so it probably exaggerates differences between layers. The slab's free faces can set its gap. The melt's height is fixed by an assumed volume for each oxide, which the added thickness mostly repeats.", "note": "This is one small glass. Its step scatters from glass to glass by 0.6 to 1.2 V, depending on the layer, so only the mean of many is a prediction. A state's shares are as the DFT code divides it among the atoms, and another division would give other shares.", "zero_of_the_shifts": "The blank only adds HfO₂ to HfO₂, which should shift nothing, yet its vacuum step lies 0.26 ± 0.05 V from that of the stack with no layer, for an unknown cause. So the zero of these shifts is unsure by about that much, and those from the blank were mostly more negative than the measured ones.", "threshold_shift_of_all_cells_V": {"mean": -1.028, "standard_error": 0.078, "cells": 127, "mean_from_the_stack_with_no_layer": -0.762}, "r2SCAN": {"vacuum_step_hafnia_less_silica_eV": 0.44, "slab_gap_eV": 3.658, "highest_filled_state_shares": {"Si": 0.03, "O": 0.93, "Hf": 0.02, "Na": 0.01, "Li": 0.01}, "lowest_empty_state_shares": {"Si": 0.38, "O": 0.61, "Hf": 0.0, "Na": 0.0, "Li": 0.01}, "threshold_shift_V": -1.061, "largest_force_left_eV_per_angstrom": 0.115, "dopants": {"Li": {"effective_coordination_number": 2.75, "oxygen_bond_angstrom": 1.922, "share_of_its_oxygens_on_Si": 0.65, "share_of_its_oxygens_on_Hf": 0.53}, "Na": {"effective_coordination_number": 4.04, "oxygen_bond_angstrom": 2.429, "share_of_its_oxygens_on_Si": 0.5, "share_of_its_oxygens_on_Hf": 0.88}}, "Si_O_Si_bridges": 41, "oxygens_on_one_Si": 14, "O_O_bonds": 0}, "structure_from_the_learned_potentials": {"cell_angstrom": [10.5, 10.5, 28.0], "elements": "Si O O Si Si O O O O Si O O O Si O Si O Si O O O O Si O Si Si Si Si O O Si O O O Si Si Si Si O O O O Si O O O Si O O O O O O O O Si O O O O O O O O O Si O Si O Si O Si O O O Hf O O Hf O Hf Hf Hf O O Hf Hf O Hf O O O Hf O Hf O O O O O Hf Hf O O Hf O Hf O O O O O O Hf Hf O O Hf O O O O O Hf O Hf O O O Hf O Hf O O O Hf Hf O O Hf O O O O Na Li Li Li Li O O O O Li Li Na", "tags": "011110101110101011011100011100110011010010000101001111111101111000100001212211212121211222211211112122212211112111122122121122222212211212112121111111111111", "positions_angstrom": [[6.169, 8.598, 8.567], [2.145, 10.309, 10.715], [9.988, 3.205, 9.741], [0.873, 9.251, 10.845], [0.319, 2.589, 13.066], [3.147, 6.063, 6.808], [2.984, 5.47, 11.0], [7.966, 6.501, 6.064], [5.537, 8.211, 9.981], [8.217, 7.61, 12.497], [0.106, 0.57, 15.876], [3.481, 0.656, 8.227], [7.434, 3.575, 13.464], [1.668, 5.991, 7.498], [6.903, 8.574, 12.318], [1.436, 3.488, 6.198], [3.777, 7.503, 14.558], [2.413, 1.4, 11.086], [7.749, 8.847, 8.758], [5.651, 4.722, 11.748], [5.363, 0.978, 10.216], [2.472, 5.432, 15.665], [9.06, 3.06, 6.544], [9.16, 4.525, 7.188], [2.323, 1.757, 8.415], [9.77, 4.298, 10.917], [7.211, 4.703, 12.336], [1.679, 6.336, 10.541], [2.502, 4.258, 5.185], [5.231, 5.897, 5.408], [9.06, 8.007, 9.423], [8.164, 4.547, 11.001], [0.892, 1.212, 8.936], [1.892, 6.64, 8.977], [5.478, 8.36, 11.6], [4.632, 1.675, 15.695], [6.396, 6.218, 6.551], [3.797, 5.957, 14.844], [6.425, 4.864, 7.489], [9.197, 1.808, 7.578], [3.695, 1.537, 12.109], [5.918, 7.503, 7.407], [6.14, 3.351, 6.912], [2.119, 2.193, 6.862], [5.834, 2.175, 7.981], [2.832, 2.414, 9.825], [3.899, 4.96, 5.835], [3.636, 5.057, 13.427], [10.445, 3.09, 5.604], [4.702, 3.563, 6.162], [3.975, 5.675, 18.003], [4.619, 9.666, 12.043], [0.27, 5.554, 10.633], [10.18, 3.936, 12.44], [7.65, 6.158, 12.938], [5.079, 0.721, 11.791], [5.038, 2.488, 14.364], [8.845, 0.804, 9.838], [7.493, 2.953, 6.029], [4.671, 7.089, 12.078], [8.736, 7.535, 10.929], [1.568, 7.8, 11.288], [1.129, 1.975, 11.789], [9.209, 6.753, 8.395], [0.376, 6.528, 6.577], [5.028, 0.92, 8.646], [10.446, 8.875, 9.51], [9.854, 1.72, 9.06], [5.696, 10.062, 8.146], [9.309, 6.097, 6.947], [1.32, 4.409, 7.558], [4.265, 5.538, 12.022], [7.239, 10.071, 20.997], [7.468, 8.702, 16.956], [1.985, 2.336, 22.762], [5.49, 3.707, 21.287], [4.161, 2.794, 16.866], [8.28, 0.077, 14.94], [3.741, 6.291, 22.39], [0.122, 4.113, 16.927], [1.989, 3.706, 21.29], [10.118, 10.078, 13.958], [8.988, 8.957, 21.29], [3.25, 8.663, 17.014], [5.492, 5.146, 22.813], [7.063, 2.043, 18.695], [0.205, 7.814, 18.717], [7.238, 7.545, 20.806], [0.241, 6.292, 22.39], [0.236, 7.544, 20.805], [8.989, 7.587, 22.763], [5.455, 8.264, 19.041], [1.998, 4.747, 17.492], [5.491, 10.396, 22.813], [1.937, 10.073, 16.395], [9.249, 8.194, 13.588], [9.274, 6.416, 18.355], [8.761, 3.53, 19.201], [1.986, 7.586, 22.765], [8.665, 0.978, 18.142], [1.988, 8.956, 21.291], [7.241, 6.292, 22.389], [3.734, 7.544, 20.806], [9.569, 1.537, 13.303], [0.239, 1.043, 22.388], [0.239, 10.07, 20.999], [8.805, 4.604, 17.641], [1.96, 8.766, 19.265], [2.157, 0.863, 18.026], [1.596, 6.398, 18.379], [0.235, 2.294, 20.803], [2.287, 3.478, 19.04], [0.135, 8.84, 16.993], [7.063, 1.769, 14.276], [7.353, 7.631, 18.588], [8.989, 10.395, 22.813], [3.732, 2.294, 20.804], [5.5, 4.579, 17.27], [0.241, 4.821, 21.0], [1.99, 10.395, 22.814], [7.248, 3.332, 16.995], [5.486, 2.337, 22.759], [1.316, 2.808, 14.263], [3.554, 7.586, 18.614], [1.992, 5.144, 22.815], [3.74, 1.043, 22.388], [8.986, 2.337, 22.759], [3.739, 4.82, 21.0], [5.487, 7.587, 22.761], [8.989, 3.708, 21.287], [6.966, 5.822, 17.769], [7.24, 1.044, 22.386], [3.738, 10.07, 21.0], [6.085, 0.982, 15.966], [3.467, 0.586, 15.515], [5.488, 8.958, 21.289], [3.696, 1.908, 18.746], [7.235, 2.296, 20.803], [5.435, 0.915, 18.728], [8.928, 10.078, 16.831], [8.99, 5.146, 22.813], [8.962, 8.861, 19.183], [7.24, 4.823, 20.997], [5.486, 3.503, 19.128], [5.326, 9.026, 15.94], [0.476, 2.438, 15.841], [8.847, 0.7, 11.607], [3.205, 3.114, 13.748], [7.805, 0.288, 8.456], [1.413, 9.344, 14.453], [10.392, 9.9, 11.934], [6.455, 0.971, 12.577], [5.157, 5.378, 15.507], [0.429, 1.437, 19.073], [3.078, 8.843, 13.573], [0.898, 7.054, 14.748]]}, "structure_after_r2SCAN": {"cell_angstrom": [10.5, 10.5, 28.0], "elements": "Si O O Si Si O O O O Si O O O Si O Si O Si O O O O Si O Si Si Si Si O O Si O O O Si Si Si Si O O O O Si O O O Si O O O O O O O O Si O O O O O O O O O Si O Si O Si O Si O O O Hf O O Hf O Hf Hf Hf O O Hf Hf O Hf O O O Hf O Hf O O O O O Hf Hf O O Hf O Hf O O O O O O Hf Hf O O Hf O O O O O Hf O Hf O O O Hf O Hf O O O Hf Hf O O Hf O O O O Na Li Li Li Li O O O O Li Li Na", "tags": "011110101110101011011100011100110011010010000101001111111101111000100001212211212121211222211211112122212211112111122122121122222212211212112121111111111111", "positions_angstrom": [[6.169, 8.598, 8.567], [2.034, 10.276, 10.692], [9.931, 3.208, 9.729], [0.8, 9.196, 10.897], [0.192, 2.499, 13.051], [3.147, 6.063, 6.808], [2.881, 5.404, 11.002], [7.966, 6.501, 6.064], [5.471, 8.132, 9.934], [8.036, 7.557, 12.495], [-0.282, 0.525, 15.975], [3.481, 0.656, 8.227], [7.195, 3.489, 13.488], [1.668, 5.991, 7.498], [6.733, 8.509, 12.261], [1.436, 3.488, 6.198], [3.115, 7.235, 14.527], [2.289, 1.364, 11.06], [7.749, 8.847, 8.758], [5.526, 4.661, 11.725], [5.303, 0.974, 10.229], [2.133, 5.067, 15.69], [9.06, 3.06, 6.544], [9.16, 4.525, 7.188], [2.323, 1.757, 8.415], [9.686, 4.269, 10.934], [7.07, 4.62, 12.342], [1.605, 6.299, 10.538], [2.502, 4.258, 5.185], [5.231, 5.897, 5.408], [9.016, 7.973, 9.459], [8.069, 4.461, 11.033], [0.892, 1.212, 8.936], [1.892, 6.64, 8.977], [5.314, 8.273, 11.556], [4.273, 1.574, 15.851], [6.396, 6.218, 6.551], [3.393, 5.725, 14.86], [6.425, 4.864, 7.489], [9.197, 1.808, 7.578], [3.544, 1.466, 12.107], [5.918, 7.503, 7.407], [6.14, 3.351, 6.912], [2.119, 2.193, 6.862], [5.834, 2.175, 7.981], [2.786, 2.408, 9.836], [3.899, 4.96, 5.835], [3.492, 4.862, 13.417], [10.445, 3.09, 5.604], [4.702, 3.563, 6.162], [3.463, 5.542, 18.136], [4.442, 9.585, 11.929], [0.184, 5.527, 10.616], [10.094, 3.884, 12.453], [7.497, 6.089, 12.928], [4.916, 0.644, 11.78], [4.691, 2.371, 14.5], [8.867, 0.766, 9.82], [7.493, 2.953, 6.029], [4.542, 7.01, 12.122], [8.633, 7.475, 10.942], [1.505, 7.751, 11.296], [0.994, 1.947, 11.732], [9.209, 6.753, 8.395], [0.376, 6.528, 6.577], [5.028, 0.92, 8.646], [10.388, 8.84, 9.551], [9.854, 1.72, 9.06], [5.696, 10.062, 8.146], [9.309, 6.097, 6.947], [1.32, 4.409, 7.558], [4.136, 5.448, 12.054], [6.722, 9.948, 21.108], [7.041, 8.61, 17.034], [1.468, 2.213, 22.874], [4.972, 3.584, 21.398], [3.747, 2.701, 16.972], [7.937, 0.11, 14.973], [3.224, 6.168, 22.501], [-0.351, 3.982, 17.014], [1.472, 3.583, 21.4], [9.841, 10.043, 14.038], [8.471, 8.834, 21.401], [2.747, 8.498, 17.07], [4.975, 5.022, 22.924], [6.583, 1.945, 18.786], [-0.3, 7.726, 18.82], [6.721, 7.422, 20.917], [-0.276, 6.169, 22.501], [-0.281, 7.421, 20.916], [8.472, 7.464, 22.874], [4.945, 8.158, 19.099], [1.538, 4.614, 17.557], [4.974, 10.272, 22.924], [1.52, 10.033, 16.554], [8.967, 8.203, 13.625], [8.776, 6.321, 18.482], [8.28, 3.422, 19.3], [1.469, 7.462, 22.876], [8.13, 0.876, 18.192], [1.471, 8.833, 21.402], [6.724, 6.169, 22.5], [3.217, 7.421, 20.918], [9.456, 1.448, 13.26], [-0.278, 0.92, 22.498], [-0.278, 9.947, 21.11], [8.335, 4.519, 17.759], [1.466, 8.634, 19.363], [1.745, 0.813, 18.136], [1.061, 6.337, 18.254], [-0.282, 2.171, 20.914], [1.704, 3.35, 19.137], [-0.309, 8.787, 17.098], [6.69, 1.732, 14.402], [6.87, 7.561, 18.69], [8.472, 10.272, 22.924], [3.216, 2.171, 20.915], [5.033, 4.52, 17.384], [-0.276, 4.698, 21.111], [1.473, 10.271, 22.925], [6.775, 3.279, 17.101], [4.969, 2.214, 22.87], [1.145, 2.632, 14.296], [3.046, 7.467, 18.709], [1.475, 5.021, 22.926], [3.222, 0.92, 22.499], [8.469, 2.214, 22.87], [3.222, 4.697, 21.111], [4.97, 7.464, 22.872], [8.472, 3.585, 21.398], [6.478, 5.736, 17.925], [6.723, 0.92, 22.497], [3.221, 9.947, 21.111], [5.743, 0.928, 16.147], [3.157, 0.434, 15.695], [4.972, 8.835, 21.4], [3.285, 1.839, 18.875], [6.718, 2.173, 20.914], [4.96, 0.793, 18.854], [8.479, 10.01, 16.889], [8.473, 5.022, 22.924], [8.467, 8.766, 19.29], [6.723, 4.7, 21.108], [4.968, 3.387, 19.221], [4.88, 9.097, 16.276], [0.06, 2.399, 15.804], [8.985, 0.631, 11.577], [2.994, 2.965, 13.771], [7.842, 0.26, 8.433], [1.109, 9.345, 14.583], [10.332, 9.805, 12.01], [6.192, 0.905, 12.692], [4.769, 5.358, 15.621], [0.179, 1.882, 19.058], [2.679, 8.742, 13.694], [0.917, 7.131, 15.286]]}, "run_times": ["melt and quench of 2 cells with the learned potential PET-MAD, 64 runs (156 atoms): 2,222 to 4,991 s each on 4 vCPUs (AMD EPYC, Intel Xeon).", "r²SCAN relaxation, 127 runs (156 atoms): 95 to 758 s each on 16 vCPUs (AMD EPYC, Intel Xeon).", "HSE06 single point, 4 runs (156 atoms): 324 to 595 s each on 16 vCPUs (AMD EPYC, Intel Xeon)."]}